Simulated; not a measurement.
{"formula": "MgFe2PdO6", "space_group": "R3", "property": "barrier to an ion's migration", "of": {"ion": "Mg", "charge": 2, "mechanism": "interstitial", "path": "the easiest"}, "method": {"name": "r²SCAN+U (U = 2.5 eV on Fe) in a supercell, on paths from nudged elastic bands in the learned potential PET-OMat", "program": "The DFT code, with UPET 0.3.1 and ASE 3.30 for the paths", "known_error": "For insulators' own interstitials we have compared only four barriers with measurements, and plain r²SCAN was 0.2 to 0.4 eV too low for F in three fluorites, and 0.06 for Ag in AgBr; the highest of those barriers is about 1.0 eV; none of those tests was on a magnet."}, "notes": ["The barrier is the least energy, above the lowest form of one isolated interstitial, at which the hops that were found join into an endless path. The energy to make the interstitial, its binding to other defects, and zero-point motion are left out.", "The supercell has 80 atoms and repeats every 10.2 Å, with the crystal's lattice held. The interstitial is made by adding Mg²⁺, against a uniform background charge, so no polaron goes with it.", "The potential's own figures, the hops' lengths and the size corrections come from structures that the learned potential PET-OMat relaxed and DFT didn't. The potential was trained on PBE, and has no notion of charge.", "Each energy has its own size correction, for the strain between the defect and its periodic copies, which the potential finds in a cell of 320 atoms.", "The search follows a limited number of forms and hops, and can miss a lower path.", "Fixed settings of the search for hops, unless a run says otherwise: BFGS relaxes the defect's forms to 0.015 eV/Å or for 150 steps, whichever comes first. Each hop is first relaxed halfway along, in up to 5 of the roomiest ways past the atoms in between. Only hops that may bear on a barrier, and a few more, get a band, by one of those ways. Another way gets one only if its middle lies below that band's top, so a lower way can be missed. A band starts with 5 to 9 images between its ends, and has springs of 1 eV/Å² and the improved tangent. FIRE moves it to 0.3 eV/Å or for 25 steps, and then, with its top image climbing and looser limits for the others, to 0.04 eV/Å or for 80 steps. A band that passes a resting place is split there. A top image that hasn't settled is then moved on its own, by BFGS. A hop is given up if its ends relax to other places, if over 0.12 eV/Å is left on its top image, or if an atom jumps over 2.2 Å between images. In a larger cell BFGS relaxes each form and saddle to 0.01 eV/Å or for 110 steps, with a saddle kept from moving along its unstable mode, or along its band if none is found. It counts as lost there if its fastest atom's distance to one of its 4 nearest neighbours changes by over 0.3 Å. Any band still running 120 minutes into the search is stopped, and so is any relaxation at 180 minutes.", "Fixed settings of the denser bands in PET-OMat: up to 12 hops that still have no saddle, and may decide the easiest path or the barrier that was asked for, get such bands from two starts, and keep the lower. Those have 7 to 35 images between their ends, whatever number the run has set, and springs of 5 eV/Å². FIRE moves them whole for up to 250 steps, and only then do their top images climb, by BFGS. They are given up 220 minutes into the search, and in this potential the search's other two limits on time are 180 minutes longer than usual.", "Fixed settings of DFT's correction of a hop: it takes up to 10 quasi-Newton steps, which start from the potential's force constants and move no atom over 0.2 Å. They end once the next is predicted to change the energy by under 0.02 eV, or 0.06 after the last that is allowed, and that change is added. A saddle whose first forces reach 0.15 eV/Å (rms) is also tested by a step off it, if any step is left.", "The remaining notes are on the crystal's structure and ground state.", "In our tests on oxides, the gap in r²SCAN with a U missed measured ones by 0.5 eV on average, and was about as often too wide as too narrow.", "r²SCAN+U can choose the wrong magnetic order, or give one to a crystal that really has none."], "caution": "Some of these results are doubtful; see the notes after them.", "values": {"barrier_eV": 2.27, "path_crosses_the_crystal": "in the ab plane", "hops_calculated_in_DFT": [{"between": "form A and form B", "atoms_move_in_step": false, "atoms_move_by_Å": [2.95, 1.99], "saddle_above_the_lowest_form_eV": 2.27}], "neighbours_of_the_ion_that_moves_farthest": {"at_the_limiting_saddle": "3 O at 1.84 to 2.14 Å, 2 more O at 2.16 to 2.36 Å and 3 Fe at 2.54 to 2.95 Å", "nearest_other_atom_there": "Pd at 2.55 Å", "nearest_O_there_had_they_not_moved": "1.38 to 2.44 Å", "nearest_O_when_it_is_on_its_lattice_site": "6 at 2.02 to 2.13 Å"}, "size_correction_in_the_barrier_eV": 0.0, "by_the_learned_potential_alone": {"barrier_eV": 2.1, "energies_along_the_limiting_hop_without_size_correction_eV": [0.0, 0.64, 1.71, 2.1, 1.87, 1.21, 1.13, 0.87, 0.3], "limiting_hop_bows_by_Å": 0.1}}, "structure": {"cell": {"a": 5.089, "c": 13.796}, "sites": [["Mg", "3a", 0, 0, 0], ["Fe", "3a", 0, 0, 0.2067], ["Fe", "3a", 0, 0, 0.493], ["Pd", "3a", 0, 0, 0.6968], ["O", "9b", 0.03, 0.3561, 0.7712], ["O", "9b", 0.0375, 0.6759, 0.2694]], "relaxed_in": "r²SCAN+U (U = 2.5 eV on Fe)", "starting_structure": "a calculated one, made by putting other elements into a structure from the Materials Project or the Crystallography Open Database and relaxing it with the learned potential PET-OMat"}, "ground_state": {"method": "r²SCAN+U", "program": "dft", "energy_above_hull_meV_per_atom": 34, "magnetic_order": "antiferromagnetic"}, "notes_on_the_results": {"notes": ["As the potential relaxes it, without DFT, the interstitial can rest in several forms. Form A is at (0.67, 0.33, 0.19), with 6 O at 2.04 Å, 1 Pd at 2.41 Å and 1 Mg at 2.39 Å. Form B, which is 0.29 eV higher, is at (0.33, 0.67, 0.02), with 6 O at 2.02 to 2.05 Å and 2 Fe at 2.38 to 2.42 Å.", "The supercell's net moment is 0.0 μB with the interstitial at rest, and 0.0 at the saddle. Each was started from one pattern of spins, and other states of the spins or orbitals, which weren't searched, could shift the barrier.", "On the potential's interstitial and saddle, r²SCAN+U found forces of 0.13 eV/Å (rms). Relaxing them in r²SCAN+U moved atoms by up to 0.07 Å. That took 1 step for the interstitial and 1 step for the saddle.", "Of 9 candidate hops, the potential has a finished band for each. With no correction for the cell's size, it has the limiting hop's top at 2.10 eV. The lowest hops that this calculation left to the potential are one from form A to form B, of 3.75 Å along ⟨2 −2 1⟩, with its top at 3.59 eV; one from form A to form A, of 5.09 Å along a, at 3.63 eV; one from form A to form B, of 3.71 Å along ⟨2 −2 1⟩, at 3.68 eV.", "No barrier is given for all three directions, since DFT didn't settle the saddle in 10 steps from the learned potential's structure.", "To the potential this lattice is squeezed, with a mean pressure of 5.6 GPa, which can shift its own values. PET-OMat learned the oxides and fluorides of Fe with a Hubbard U. PET-OMat takes no spins as input, and learned mostly from parallel ones.", "In the supercell the potential has 2.10 eV for the saddle that limits its own easiest path, and on the same structures, with no atom moved, a second potential, MACE-MPA-0, has 1.96 eV."]}, "run_times": {"this_property": ["The learned potential PET-OMat, relaxations and nudged elastic bands for an interstitial's hops, then single points of the smaller cell in MACE-MPA-0 (81 atoms, at least 9 paths, minima and saddles relaxed again with 321 atoms): 55 min on 16 vCPUs (AMD EPYC).", "The learned potential PET-OMat, finite-difference Hessian to precondition DFT's steps, 2 runs (81 atoms): 82 to 83 s each on 4 vCPUs (AMD EPYC).", "r²SCAN+U single point, 4 runs (81 atoms, 1 k-point, spin-polarised, charged cell): 34 to 58 s each on 4 vCPUs, summing to 3.0 min.", "Together these used 15 vCPU-hours."]}}